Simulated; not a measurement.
{"formula": "Sr2ZnN2", "space_group": "I4/mmm", "property": "Seebeck coefficient against doping and temperature", "of": {"carriers": "electrons"}, "method": {"name": "Boltzmann equation at a constant relaxation time, on HSE06's bands with spin–orbit coupling, as our own script fitted them to its levels and r²SCAN's", "program": "The DFT code and BoltzTraP2 26.3.1"}, "notes": ["BoltzTraP2 interpolated the bands from 200 k-points that symmetry leaves distinct, and misses further points near the edges by about 1 meV.", "Each mass is that of one parabolic band with as many electrons and the same conductivity or Seebeck coefficient.", "The values without an axis are for grains of all orientations side by side.", "While one sign of carrier conducts, the coefficient depends on how the relaxation time changes with energy, and not on its length. The second set of values has scattering in proportion to the density of states, which in doped crystals missed measurements by more, nearly always falling short, and sometimes had the wrong sign.", "Doping only moves the Fermi level in the static crystal's bands, which is crude at 10²¹ per cm³. Phonon drag and polarons are left out, and whether the crystal can be so doped or so heated isn't calculated.", "The remaining notes are on the crystal's structure and ground state.", "The gap in r²SCAN is typically 20 to 30% too narrow, by our tests."], "caution": "Some of these results are doubtful; see the notes after them.", "values": {"net_doping_per_cm3": [1e+18, 1e+19, 1e+20, 1e+21], "seebeck_coefficient_microvolt_per_K": {"300 K": [-376, -189, -76, -77], "600 K": [-511, -320, -184, -135], "900 K": [-651, -457, -288, -177]}, "seebeck_coefficient_with_scattering_by_density_of_states_microvolt_per_K": {"300 K": [-318, -138, -9, 39], "600 K": [-413, -220, -54, 35], "900 K": [-497, -300, -119, 2]}, "seebeck_coefficient_by_axis_microvolt_per_K": {"a": {"300 K": [-368, -182, -67, -89], "600 K": [-498, -308, -176, -138], "900 K": [-641, -447, -281, -175]}, "c": {"300 K": [-381, -194, -82, -70], "600 K": [-519, -328, -188, -133], "900 K": [-657, -462, -292, -178]}}, "conductivity_over_relaxation_time_1e18_per_ohm_m_s": {"300 K": [0.076, 0.75, 6.3, 37], "600 K": [0.064, 0.63, 5.3, 33], "900 K": [0.045, 0.45, 4.1, 30]}, "conductivity_over_relaxation_time_by_axis_1e18_per_ohm_m_s": {"a": {"300 K": [0.049, 0.47, 3.5, 20], "600 K": [0.038, 0.37, 2.9, 18], "900 K": [0.025, 0.25, 2.2, 16]}, "c": {"300 K": [0.13, 1.3, 12, 71], "600 K": [0.12, 1.2, 10, 64], "900 K": [0.086, 0.85, 7.8, 57]}}, "undoped_seebeck_coefficient_microvolt_per_K": {"900 K": -347}, "undoped_seebeck_coefficient_with_scattering_by_density_of_states_microvolt_per_K": {"900 K": -837}, "undoped_seebeck_coefficient_by_axis_microvolt_per_K": {"a": {"900 K": 206}, "c": {"900 K": -1104}}, "undoped_conductivity_over_relaxation_time_1e18_per_ohm_m_s": {"900 K": 0.00033}, "undoped_conductivity_over_relaxation_time_by_axis_1e18_per_ohm_m_s": {"a": {"900 K": 0.00028}, "c": {"900 K": 0.00041}}, "undoped_carriers_of_each_sign_per_cm3": {"900 K": 4800000000000000.0}, "fermi_level_above_the_conduction_band_bottom_eV": {"300 K": [-0.05, 0.03, 0.17, 0.34], "600 K": [-0.16, -0.03, 0.12, 0.31], "900 K": [-0.33, -0.15, 0.04, 0.26]}, "conductivity_mass_in_electron_masses": {"300 K": [0.37, 0.38, 0.44, 0.76], "600 K": [0.44, 0.45, 0.53, 0.85], "900 K": [0.62, 0.63, 0.69, 0.95]}, "seebeck_mass_in_electron_masses": {"300 K": [0.4, 0.41, 0.57, 2.7], "600 K": [0.57, 0.6, 0.9, 2.6], "900 K": [1.1, 1.2, 1.4, 2.6]}, "highest_power_factor_over_relaxation_time_1e10_W_per_m_K2_s": {"300 K": 22, "600 K": 60, "900 K": 93}, "doping_at_that_power_factor_per_cm3": {"300 K": 1e+21, "600 K": 1e+21, "900 K": 1e+21}, "seebeck_coefficient_at_that_power_factor_microvolt_per_K": {"300 K": -77, "600 K": -135, "900 K": -177}, "with_a_coefficient_of_at_least_100_microvolt_per_K": {"highest_power_factor_over_relaxation_time_1e10_W_per_m_K2_s": {"300 K": 3.0}, "doping_at_that_power_factor_per_cm3": {"300 K": 4e+19}, "seebeck_coefficient_at_that_power_factor_microvolt_per_K": {"300 K": -102}}, "gap_of_these_bands_eV": 1.64}, "structure": {"cell": {"a": 3.853, "c": 12.773}, "sites": [["Sr", "4e", 0, 0, 0.3415], ["Zn", "2a", 0, 0, 0], ["N", "4e", 0, 0, 0.1425]], "relaxed_in": "r²SCAN", "starting_structure": "a measured one from the Crystallography Open Database"}, "ground_state": {"method": "r²SCAN", "program": "dft", "energy_above_hull_meV_per_atom": 0, "magnetic_order": "none"}, "notes_on_the_results": {"notes": ["The bands are r²SCAN's, corrected by a fit to HSE06's own levels at 60 k-points. Near the edges the fit misses a point that is left out of it by about 1 meV, on average.", "The bands have a gap of 1.64 eV, against a gap of 1.11 eV in r²SCAN with spin–orbit coupling.", "Within 0.3 eV of their bottom, the conduction bands have minima at Γ (one valley) and at the zone-boundary point k = (0.5, 0.5, 0) (2 valleys, 0.21 eV higher). Here k is in the reciprocal axes of the conventional cell. Valleys with a barrier of under 15 meV between them count as one.", "The undoped values hang on the gap, and the coefficient above all on the assumption that electrons and holes have the same relaxation time. At 900 K they hold only for a perfect crystal, since a real one's defects can outnumber so few carriers. At 900 K the coefficient can be tens of μV/K off, since the sums count no state over 18 kT from the Fermi level. At 300 and 600 K the gap is too wide for the sums to give them.", "The highest power factor is sought among the dopings of 10¹⁷ to 10²¹ per cm³ that give the coefficient the carriers' own sign, and leave the Fermi level within 0.5 eV of the gap. At 300, 600 and 900 K it is still rising at one of those limits. At 300 K its coefficient is under 100 μV/K in size, so the carriers' own conduction of heat would leave a poor thermoelectric."], "on_the_method": {"known_error": "In our only tests with gaps over 1 eV in r²SCAN, on three oxides and TiCoSb, whose gaps reach 2.2 eV, it fell short of all 14 measured coefficients, typically by a third."}}, "run_times": {"this_property": ["r²SCAN+SOC single point with band energies, 4 runs (5 atoms, 100 k-points): from 8 s (bands at 5 k-points) to 13 s (bands at 48 k-points) on 4 vCPUs (AMD EPYC), summing to 41 s.", "r²SCAN+SOC single point with band energies, 2 runs (5 atoms, 100 k-points): 10 s (bands at 110 k-points) and 11 s (bands at 151 k-points) on 16 vCPUs (AMD EPYC).", "Gaussian-process model of a hybrid's correction to the bands, 3 runs: 1 to 2 s each on 4 vCPUs (AMD EPYC), summing to 4 s.", "HSE06+SOC single point with band energies, 2 runs (5 atoms, 64 k-points, light settings): 35 s (bands at 20 k-points) and 47 s (bands at 28 k-points) on 16 vCPUs (AMD EPYC).", "BoltzTraP2, band interpolation and Boltzmann transport (5 atoms, 6 bands, 200 irreducible k-points): 4 s on 4 vCPUs (AMD EPYC).", "BoltzTraP2, band interpolation and search for valleys (5 atoms, 6 bands, 200 irreducible k-points): 3 s on 4 vCPUs (AMD EPYC).", "Together these used 31 vCPU-minutes."]}}